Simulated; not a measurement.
{"formula": "ZnMoN2", "space_group": "P6_3mc", "property": "electric field gradients and quadrupole couplings", "method": {"name": "r²SCAN", "program": "dft", "known_error": "In our tests on 74 crystals, 83 quadrupole couplings of various elements lay typically 10% from the measured ones, and within 25% four times in five, though small ones can be far off."}, "notes": ["The gradients are for atoms at rest. Vzz is the tensor's principal value of largest size. A coupling is the size of eQVzz/h, for the isotope's tabulated quadrupole moment Q (Stone, IAEA, INDC(NDS)-0833, 2021). A site's number counts its element's sites in the structure's order."], "caution": "The crystal's structure or ground state is in some doubt; see the notes after the results.", "values": {"sites": {"Zn": {"Vzz_1e21_V_per_m2": -11.9, "asymmetry": 0.0, "isotope": "67Zn", "quadrupole_coupling_size_MHz": 35.2, "highest_NQR_line_MHz": 10.6}, "Mo": {"Vzz_1e21_V_per_m2": -4.02, "asymmetry": 0.0, "isotope": "95Mo", "quadrupole_coupling_size_MHz": 2.14, "highest_NQR_line_MHz": 0.641}, "N1": {"Vzz_1e21_V_per_m2": -0.2, "asymmetry": 0.0, "Vzz_axis": "along c", "isotope": "14N", "quadrupole_coupling_size_MHz": 0.099, "highest_NQR_line_MHz": 0.074}, "N2": {"Vzz_1e21_V_per_m2": 0.38, "asymmetry": 0.0, "Vzz_axis": "along c (towards a neighbouring Zn)", "isotope": "14N", "quadrupole_coupling_size_MHz": 0.188, "highest_NQR_line_MHz": 0.141}}}, "structure": {"cell": {"a": 2.915, "c": 11.409}, "sites": [["Zn", "2b", "1/3", "2/3", 0], ["Mo", "2b", "1/3", "2/3", 0.2294], ["N", "2b", "1/3", "2/3", 0.6125], ["N", "2b", "1/3", "2/3", 0.8355]], "relaxed_in": "r²SCAN", "starting_structure": "a calculated one from the Materials Project"}, "ground_state": {"method": "r²SCAN", "program": "dft", "energy_above_hull_meV_per_atom": 8, "magnetic_order": "none"}, "notes_on_the_results": {"notes": ["By Löwdin's projections, N1's p orbital along the axis of Vzz holds 1.52 electrons, and the two across it 1.46 each on average; N2's p orbital along the axis of Vzz holds 1.47 electrons, and the two across it 1.40 each on average. These counts move charge from anions to cations, so they compare only between sites with like neighbours, and to about 0.03 electron. So small an imbalance says little about the gradient.", "The remaining notes are on the crystal's structure and ground state.", "In r²SCAN, a gap as narrow as this crystal's is often half the real one, or less."]}, "run_times": {"this_property": ["r²SCAN single point with electric field gradients (8 atoms, 1,445 k-points): 22 s on 4 vCPUs (AMD EPYC).", "r²SCAN single point (8 atoms, 1,445 k-points): 8 s on 4 vCPUs (AMD EPYC).", "Together these used 2.0 vCPU-minutes."]}}